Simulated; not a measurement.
{"title": "H• breaking the last Si–O back bond of (*O)SiF₃, from the O side, on α-cristobalite SiO₂(101) with 4.9 F per nm² (after 2 HF)", "sort": "a radical's attack on the last back bond", "process": "chemical etching, by neutral molecules or atoms in a vacuum, with no ions, light or solvent", "equation": "(*O)SiF₃ + H(g) → *OH + SiF₃(g)", "notation": "A star marks an atom that is bound to the rest of the solid, a dot a dangling bond, and (g) one molecule or atom in the gas.", "surface": "α-cristobalite SiO₂(101) with 4.9 F per nm². The surface had already been through (*O)₃SiF + HF(g) → (*O)₂SiF₂ + *OH. Then came (*O)₂SiF₂ + HF(g) → (*O)SiF₃ + *OH. Each earlier step gave the lowest such product that a search found, whatever its barrier.", "molecules": ["H, hydrogen atom"], "series": [{"series": "A radical breaks one of a surface atom's bonds (the surface: α-cristobalite SiO₂(101) with 4.9 F per nm²; the site: 1; the bond: to *O (a back bond); the atom's end groups: F₃; the atom's bonds to the solid: 1; the atom that the radical attacks: its neighbour; the earlier steps: 2 × HF)", "what_changes": "the etchant", "here": "H"}, {"series": "A radical breaks one of a surface atom's bonds (the etchant: H; the surface: α-cristobalite SiO₂(101) with 4.9 F per nm²; the site: 1; the bond: to *O (a back bond); the atom's end groups: F₃; the atom's bonds to the solid: 1; the earlier steps: 2 × HF)", "what_changes": "the atom that the radical attacks", "here": "its neighbour"}, {"series": "A radical breaks one of a surface atom's bonds (the etchant: H; the atom's end groups: F₃; the atom's bonds to the solid: 1; the atom that the radical attacks: its neighbour; the earlier steps: 2 × HF; the kind of bond: one to the solid)", "what_changes": "the surface and its site", "here": "α-cristobalite SiO₂(101) with 4.9 F per nm²; site 1; (*O)SiF₃; bond to *O (a back bond)"}, {"series": "A radical breaks one of a surface atom's bonds (the etchant: H; the surface: α-cristobalite SiO₂(101) with 4.9 F per nm²; the site: 1; the atom's end groups at first: F; the atom that the radical attacks: its neighbour; the kind of bond: one to the solid; the earlier steps' gas: HF)", "what_changes": "the number of earlier steps on that atom", "here": "2, (*O)SiF₃, bond to *O (a back bond)"}], "method": {"slab": "The slab was cut from the bulk crystal, with two sheets of tetrahedra. Its lowest layers are held at the bulk's places, and their cut bonds are capped with H. Its top was annealed with the learned potential PET-MAD-S 1.6, and r²SCAN+rVV10 then chose among several forms. For this record DFT relaxed all but the 40 held atoms of the slab's 108 (Si₃₂H₁₀O₅₆F₁₀), in a periodic cell of 12.86 by 12.86 Å at 99° (1.63 nm²) that is 22.5 Å high. The cell's sides and the held atoms' places were set beforehand, with our DFT code, another plane-wave PAW code.", "dft": "Plane-wave PAW DFT in VASP 6.6.1, with a cutoff of 500 eV, the Γ point alone, Gaussian smearing of 0.01 eV and a dipole correction. Each gas is one molecule in a box, at the same cutoff. The PAW datasets are VASP's F_GW_new, H_GW, O_GW_new and Si, whose projectors are applied in real space on slabs. Structures were converged on r²SCAN+rVV10's own forces, to 0.03 eV/Å unless a doubt says otherwise, by our optimiser, in which a learned potential only chooses the next point. Each energy is then a single point from a fresh start, with its total moment held at a whole number. Where a closed shell on a slab had orbitals that polarise easily, or a narrow gap, a start with opposed moments was tried too, and a triplet if that won, if the gap was narrow or, in r²SCAN+rVV10, if one atom had filled and empty levels close together. A molecule with a small gap was tried at other total moments. Other methods began from r²SCAN+rVV10's moments, and on a slab kept an open shell's total. The lowest state is given, and that search can miss a lower one. The values in HSE06-D3(BJ), rev-vdW-DF2 and RPBE are such single points on r²SCAN+rVV10's structures, and not those methods' own minima or saddles. RPBE has no dispersion term, so can put a state that dispersion binds, as it does a large adsorbed molecule, far too high. Short launches in RPBE start each run, seed its spins, and print the charges of r²SCAN+rVV10's orbitals, which they then hold still. Their energies and forces, of which VASP can warn, aren't used. HSE06's exact exchange is on VASP's coarser grid (PRECFOCK = Fast), which by an estimate puts about 1% of such cases off by 0.02 to 0.05 eV, or over 10% of a small value.", "search": "Paths were searched with the potential PET-MAD (PET-MAD-S 1.6, learned from r²SCAN without spin), with D3(BJ) added. From 1 choice of reacting atoms it relaxed 80 poses with the bonds half made, tried to climb from 2 of them to saddles, and drove the bonds from 26 other starts, and found 0 paths. One of the lowest paths was then tried in DFT. Each saddle has a negative curvature in DFT, and was followed down on both sides. A lower path, or another reaction altogether, may exist. Any barrier between the gas and the path's start wasn't searched for in DFT. Beside those counts, a second search from 21 new starts, with another learned potential, offered DFT one further path. The path that is given came from it. Paths that begin after some other reaction were refused. The lowest product was also sought by a second search, from new starts. In a further try DFT led the etchant to the bond along 3 open lines, which PET-MAD had helped to choose. On a line, one of the etchant's atoms was held near points 0.2 Å apart while the rest relaxed roughly, and was then let go. Saddles were sought freely from the humps of any line that ended as asked. Of 3 starts, none gave the step's new bonds with no other change, and none took the etchant to another atom or bond.", "clusters": "A value “on a cluster” is the slab's in HSE06-D3(BJ), plus the named method's less HSE06-D3(BJ)'s on H4F3OSi2, which is cut from each structure around the reacting atoms, with H on its 3 cut bonds. A gas is its own cluster. Those runs are PySCF's, all-electron and scalar-relativistic (X2C), with density fitting and no counterpoise correction. The functionals are in x2c-TZVPPall with added diffuse functions, and the VV10 and rVV10 terms are evaluated on densities that were converged without them. CCSD(T) is on restricted Hartree–Fock orbitals in x2c-TZVPPall, with a frozen core, and without the empty natural orbitals that MP2 and HSE06 hardly fill. MP2 adds those orbitals and the step to x2c-QZVPPall with diffuse functions, without extrapolating. Whatever the cluster leaves out, such as most of a molecule's binding by dispersion, stays the hybrid's. As a test of the cut, the change from r²SCAN+rVV10 to HSE06-D3(BJ) in the barrier differs by 0.00 eV between cluster and slab, or 0% of that value. In six steps of deposition, ωB97M-V's values on a cluster lay a mean 0.07 eV (6%) from its values on the whole slab in our DFT code, mostly binding more, and 0.19 eV (25%) for one adsorption.", "zero_point_terms": "They are harmonic, from the vibrations of 7 atoms at and around the reacting bonds, with all the others held. DFT's are from central differences of 0.03 Å, which soften the turning of an X–H, so that a free H₂'s or HF's reads up to about 200i cm⁻¹. "}, "known_errors": ["For five abstractions of H from silanes and germane by H or Br atoms in the gas, whose measured activation energies are 0.03 to 0.22 eV, r²SCAN+rVV10 and HSE06-D3(BJ) gave no barrier, and CCSD(T) on r²SCAN+rVV10's paths was 67% too low, so all missed our mark. The highest step of one atom's removal didn't predict the measured activation energies of eight whole etches of Si and SiO₂, and missed our mark. Three of those, all by halogens or their atoms, had a stage for which no path to a stable product was found, and the other five were off by 0.8 eV on average (about 80%). These checks, and any counts of repeated searches, are from calculations in our DFT code, another code. The quickest 26 of 28 steps that were searched afresh in both codes had the same sort of outcome, though in one a search found only a part of the path. Their r²SCAN+rVV10 barriers and other energies differed by a mean 0.018 eV (under 2%), and by at most 0.05 eV but for two reaction energies (0.13 and 0.28 eV), whose searches probably found different products. The other 2 weren't compared.", "In a random 44 steps with a whole barrier, a harder search from another seed moved that by a mean 0.04 eV (3%), and lowered no highest saddle by over 0.05 eV, but in two it found only a barrier 0.3 or 0.5 eV (5 or 48%) higher. Of eight with a partial or stray path, it lowered one by 1.05 eV (75% of those barriers' mean). Of 11 with no barrier, it gave a saddle in one. ", "Energies are electronic ones, extrapolated to no smearing, with no zero-point, thermal or entropy terms and no spin–orbit coupling. They hold for this slab and coverage, and the slab's size wasn't varied for this case.", "A surface that earlier steps prepared may not be in its lowest form. ", "A radical's barrier depends on the side from which it comes, and even a harder search can miss the best side. "], "doubts": ["Semilocal DFT spreads an unpaired electron too widely, which usually lowers a radical's barriers, and can remove them."], "reacting_bonds": {"mechanism_searched": "The radical binds to O, and the bond parts. An attack on the bond's other atom is another step.", "site_and_mechanism": "directly", "bonds_to_form": ["O85–H109"], "bonds_to_break": ["Si81–O85"]}, "outcome": "One saddle was found on the path.", "values": [{"quantity": "barrier", "definition": "The energy of the saddle less that of the path's start.", "eV": {"r²SCAN+rVV10": 1.53, "CCSD(T) on a cluster": 1.89, "HSE06-D3(BJ)": 1.63, "rev-vdW-DF2": 1.33, "RPBE": 1.34, "ωB97M-V on a cluster": 1.78}, "agreement": "The slab's 3 methods with dispersion span 0.30 eV, or 20% of r²SCAN+rVV10's value.", "zero_point_term_to_add_eV": {"r²SCAN+rVV10": 0.06}}, {"quantity": "saddle's energy from the gas", "definition": "The energy of the saddle less that of the reactants apart. It's negative where the saddle lies below the gas's level.", "eV": {"r²SCAN+rVV10": 1.47, "CCSD(T) on a cluster": 1.88, "HSE06-D3(BJ)": 1.62, "rev-vdW-DF2": 1.27, "RPBE": 1.44, "ωB97M-V on a cluster": 1.79}, "agreement": "The slab's 3 methods with dispersion agree on the sign, and span 0.35 eV, or 24% of r²SCAN+rVV10's value. RPBE, without dispersion, has the same sign as r²SCAN+rVV10.", "zero_point_term_to_add_eV": {"r²SCAN+rVV10": 0.08}}, {"quantity": "reverse barrier", "definition": "The energy of the saddle less that of the path's end.", "eV": {"r²SCAN+rVV10": 1.02, "CCSD(T) on a cluster": 1.23, "HSE06-D3(BJ)": 1.17, "rev-vdW-DF2": 1.05, "RPBE": 1.11, "ωB97M-V on a cluster": 1.21}, "agreement": "The slab's 3 methods with dispersion span 0.15 eV, or 15% of r²SCAN+rVV10's value.", "zero_point_term_to_add_eV": {"r²SCAN+rVV10": -0.16}}, {"quantity": "largest rise", "definition": "Each method's own largest rise from one state to a later one, between the reactants and the products, among the states that it calculated. In r²SCAN+rVV10 it's from the path's start to the saddle.", "eV": {"r²SCAN+rVV10": 1.53, "CCSD(T) on a cluster": 1.89, "HSE06-D3(BJ)": 1.63, "rev-vdW-DF2": 1.33, "RPBE": 1.44, "ωB97M-V on a cluster": 1.79}, "agreement": "The slab's 3 methods with dispersion span 0.30 eV, or 20% of r²SCAN+rVV10's value.", "zero_point_term_to_add_eV": {"r²SCAN+rVV10": 0.06}}, {"quantity": "adsorption energy", "definition": "The energy of the path's start less that of the reactants apart. It's negative where the gas binds, before it reacts. Only places near the reacting sites were searched.", "eV": {"r²SCAN+rVV10": -0.06, "CCSD(T) on a cluster": -0.01, "HSE06-D3(BJ)": -0.02, "rev-vdW-DF2": -0.05, "RPBE": 0.1, "ωB97M-V on a cluster": 0.01}, "agreement": "The slab's 3 methods with dispersion agree on the sign, and span 0.04 eV. RPBE, without dispersion, has the opposite sign to r²SCAN+rVV10.", "zero_point_term_to_add_eV": {"r²SCAN+rVV10": 0.03}}, {"quantity": "reaction energy", "definition": "The energy of the products apart less that of the reactants apart. It's negative where the step releases energy. The surface after was relaxed from this path's end, and may not be in its lowest form.", "eV": {"r²SCAN+rVV10": 1.0, "CCSD(T) on a cluster": 1.12, "HSE06-D3(BJ)": 0.96, "rev-vdW-DF2": 0.68, "RPBE": 0.24, "ωB97M-V on a cluster": 1.1}, "agreement": "The slab's 3 methods with dispersion agree on the sign, and span 0.32 eV, or 32% of r²SCAN+rVV10's value. RPBE, without dispersion, has the same sign as r²SCAN+rVV10.", "zero_point_term_to_add_eV": {"r²SCAN+rVV10": 0.22}}, {"quantity": "reaction energy to the lowest product found", "definition": "The same equation's energy, to the lowest product of a separate search over sites and conformers, which a learned potential proposed and DFT relaxed. No path to that product was calculated. This case's series take this value. Its route or site: directly. In it O85 is bonded to H109 and Si61; H109 is bonded to O85.", "eV": {"r²SCAN+rVV10": 0.84, "HSE06-D3(BJ)": 0.83, "rev-vdW-DF2": 0.52, "RPBE": 0.09}, "agreement": "The slab's 3 methods with dispersion agree on the sign, and span 0.32 eV, or 38% of r²SCAN+rVV10's value. RPBE, without dispersion, has the same sign as r²SCAN+rVV10."}, {"quantity": "reaction energy before anything leaves", "definition": "The energy of the path's end less that of the reactants apart.", "eV": {"r²SCAN+rVV10": 0.45, "CCSD(T) on a cluster": 0.66, "HSE06-D3(BJ)": 0.44, "rev-vdW-DF2": 0.22, "RPBE": 0.33, "ωB97M-V on a cluster": 0.58}, "agreement": "The slab's 3 methods with dispersion agree on the sign, and span 0.23 eV, or 51% of r²SCAN+rVV10's value. RPBE, without dispersion, has the same sign as r²SCAN+rVV10.", "zero_point_term_to_add_eV": {"r²SCAN+rVV10": 0.24}}, {"quantity": "desorption energy of what leaves", "definition": "The energy of the products apart less that of the path's end. It includes the surface's relaxation afterwards, and no barrier to it was searched for. In r²SCAN+rVV10 its surface after the step lies 0.16 eV above the lowest product found, so a better way to the gas may need up to that much less.", "eV": {"r²SCAN+rVV10": 0.55, "CCSD(T) on a cluster": 0.47, "HSE06-D3(BJ)": 0.52, "rev-vdW-DF2": 0.46, "RPBE": -0.09, "ωB97M-V on a cluster": 0.52}, "agreement": "The slab's 3 methods with dispersion agree on the sign, and span 0.09 eV, or 16% of r²SCAN+rVV10's value. RPBE, without dispersion, has the opposite sign to r²SCAN+rVV10.", "zero_point_term_to_add_eV": {"r²SCAN+rVV10": -0.03}}], "rate_constants": {"about": "log₁₀ of rates in s⁻¹ over one saddle at one site, by harmonic transition-state theory. Each takes its method's energies, and r²SCAN+rVV10's quantum vibrations of the atoms that the zero-point terms cover, with those under 50 cm⁻¹ raised to that. The spread is that of the methods with dispersion. It isn't the whole error, since tunnelling, other paths, anharmonic motion and the other atoms' entropy are left out. None is given where a barrier is too low for the theory, or from a molecule that the method binds by under 3kT. They haven't been checked against measurements, and aren't rates of growth or etching.", "tables": [{"of": "From the gas over the saddle. It's for a free site and an ideal gas at 1 Torr, and holds while adsorbed molecules mostly desorb again. None is given where they would mostly fill the site.", "rates": [{"celsius": 25, "log10_per_second": {"r²SCAN+rVV10": -20.6, "CCSD(T) on a cluster": -27.6, "HSE06-D3(BJ)": -23.1, "rev-vdW-DF2": -17.3, "RPBE": -20.1, "ωB97M-V on a cluster": -26.0}, "spread_in_decades": 10.3}, {"celsius": 250, "log10_per_second": {"r²SCAN+rVV10": -9.5, "CCSD(T) on a cluster": -13.5, "HSE06-D3(BJ)": -10.9, "rev-vdW-DF2": -7.6, "RPBE": -9.2, "ωB97M-V on a cluster": -12.6}, "spread_in_decades": 5.9}, {"celsius": 600, "log10_per_second": {"r²SCAN+rVV10": -3.6, "CCSD(T) on a cluster": -6.0, "HSE06-D3(BJ)": -4.5, "rev-vdW-DF2": -2.5, "RPBE": -3.4, "ωB97M-V on a cluster": -5.5}, "spread_in_decades": 3.5}]}, {"of": "Backwards from the path's end over the saddle. The molecule can desorb instead, so this doesn't rank gases by how readily they react.", "rates": [{"celsius": 25, "log10_per_second": {"r²SCAN+rVV10": -2.1, "CCSD(T) on a cluster": -5.7, "HSE06-D3(BJ)": -4.8, "rev-vdW-DF2": -2.8, "RPBE": null, "ωB97M-V on a cluster": -5.4}, "spread_in_decades": 3.6}, {"celsius": 250, "log10_per_second": {"r²SCAN+rVV10": 4.2, "CCSD(T) on a cluster": 2.2, "HSE06-D3(BJ)": 2.7, "rev-vdW-DF2": 3.9, "RPBE": null, "ωB97M-V on a cluster": 2.4}, "spread_in_decades": 2.0}, {"celsius": 600, "log10_per_second": {"r²SCAN+rVV10": 7.6, "CCSD(T) on a cluster": 6.4, "HSE06-D3(BJ)": 6.7, "rev-vdW-DF2": 7.4, "RPBE": null, "ωB97M-V on a cluster": 6.5}, "spread_in_decades": 1.2}]}]}, "states": {"about": "All of these are r²SCAN+rVV10's, unless a key names another method. An atom's number is its place in the cell, and a bonded neighbour is any atom within about 1.3 times the sum of the covalent radii, which at a saddle can be a mere contact. Energies count from the surface before the step, with any arriving gas far away. An imaginary wavenumber is from DFT's curvature along a direction that the optimiser's model gave, so its size is roughly a lower limit. Stiff vibrations are the harmonic ones above 1300 cm⁻¹, of the atoms around the reacting bonds alone. An atom's moment is that within its Voronoi cell. A slab's gap and edges are those of the whole thin slab at its k-points, surface states and underside included, so they aren't the material's own. Where a molecule has no bound empty level, its LUMO is a state of its box. The dipole is the whole cell's, and is positive where its positive end is on top. Bader's charges are from VASP's smooth valence density, in basins that critic2 found, and in tests lay up to 0.23 e from those of our DFT code (about 6% of Si's, and 10% of H's). ", "in_order": [{"state": "the surface before the step", "is": "a minimum", "lengths_Å": {"Si81–O85": 1.6}, "bonded_neighbours_Å": {"Si81": "F107 1.56, F101 1.57, F105 1.57, O85 1.60", "O85": "Si81 1.60, Si61 1.62"}, "bader_charges_e": {"Si81": 3.28, "O85": -1.62}, "gap_eV": {"r²SCAN+rVV10": 6.9, "HSE06-D3(BJ)": 8.1}, "band_edges_from_the_vacuum_eV": {"r²SCAN+rVV10": {"highest_filled": -9.16, "lowest_empty": -2.26}, "HSE06-D3(BJ)": {"highest_filled": -10.12, "lowest_empty": -2.02}}, "dipole_e_Å": -0.97, "angles_deg": {"Si81–O85–Si61": 142}}, {"state": "the arriving gas", "is": "an atom of H", "bonded_neighbours_Å": {"H109": "none"}, "bader_charges_e": {"H109": 0.0}, "moments_muB": {"molecule": 1.0, "H109": 1.0}}, {"state": "the path's start", "is": "a minimum", "energy_eV": -0.06, "lengths_Å": {"O85–H109": 3.54, "Si81–O85": 1.6}, "bonded_neighbours_Å": {"Si81": "F107 1.56, F101 1.57, F105 1.57, O85 1.60", "O85": "Si81 1.60, Si61 1.62", "H109": "none"}, "bader_charges_e": {"Si81": 3.28, "O85": -1.62, "H109": 0.01}, "moments_muB": {"cell": 1.0, "H109": 0.96}, "gap_eV": {"r²SCAN+rVV10": 5.15, "HSE06-D3(BJ)": 6.54}, "dipole_e_Å": -0.97}, {"state": "the saddle", "is": "a saddle", "energy_eV": 1.47, "lengths_Å": {"O85–H109": 1.24, "Si81–O85": 1.96}, "angles_deg": {"Si81–O85–H109": 60}, "imaginary_wavenumber_per_cm": 1017, "stiff_vibrations_per_cm": [1592], "bonded_neighbours_Å": {"Si81": "F101 1.58, F107 1.58, F105 1.58, H109 1.71, O85 1.96", "O85": "H109 1.24, Si61 1.66, Si81 1.96", "H109": "O85 1.24, Si81 1.71"}, "bader_charges_e": {"Si81": 2.97, "O85": -1.39, "H109": 0.11}, "moments_muB": {"cell": 1.0, "H109": 0.38, "O85": 0.29, "Si81": 0.19}, "gap_eV": {"r²SCAN+rVV10": 2.45, "HSE06-D3(BJ)": 3.24}, "dipole_e_Å": -1.03}, {"state": "the path's end", "is": "a minimum", "energy_eV": 0.45, "lengths_Å": {"O85–H109": 0.98, "Si81–O85": 2.55}, "stiff_vibrations_per_cm": [3468], "bonded_neighbours_Å": {"Si81": "F107 1.58, F101 1.59, F105 1.61", "O85": "H109 0.98, Si61 1.62", "H109": "O85 0.98"}, "bader_charges_e": {"Si81": 2.51, "O85": -1.5, "H109": 0.71}, "moments_muB": {"cell": 1.0, "Si81": 0.73}, "gap_eV": {"r²SCAN+rVV10": 3.0, "HSE06-D3(BJ)": 3.62}, "dipole_e_Å": -1.03}, {"state": "the surface after the step", "is": "a minimum", "lengths_Å": {"O85–H109": 0.97}, "stiff_vibrations_per_cm": [3666], "bonded_neighbours_Å": {"O85": "H109 0.97, Si61 1.61", "H109": "O85 0.97"}, "bader_charges_e": {"O85": -1.49, "H109": 0.69}, "gap_eV": {"r²SCAN+rVV10": 6.86, "HSE06-D3(BJ)": 8.05}, "band_edges_from_the_vacuum_eV": {"r²SCAN+rVV10": {"highest_filled": -9.03, "lowest_empty": -2.18}, "HSE06-D3(BJ)": {"highest_filled": -10.0, "lowest_empty": -1.95}}, "dipole_e_Å": -0.9}, {"state": "the leaving gas", "is": "a molecule of SiF₃", "bonded_neighbours_Å": {"Si81": "F105 1.58, F107 1.58, F101 1.58"}, "bader_charges_e": {"Si81": 2.51}, "moments_muB": {"molecule": 1.0, "Si81": 0.77}, "homo_lumo_gap_eV": {"r²SCAN+rVV10": 3.09, "HSE06-D3(BJ)": 3.75}}]}, "structures": {"about": "Positions in Å of the reacting groups and the atoms that hold them, with the vacuum along +z. The minima and saddles are r²SCAN+rVV10's. The slab is periodic in its plane, so two bonded atoms may be printed a cell apart.", "the path's start": "Si61 7.57 13.98 11.77; Si81 6.88 12.51 14.33; O85 6.71 13.18 12.88; F101 8.29 11.84 14.48; F105 5.77 11.41 14.51; F107 6.73 13.57 15.47; H109 4.00 14.14 14.95", "the saddle": "Si61 7.56 13.98 11.78; Si81 6.87 12.47 14.70; O85 6.61 13.20 12.90; F101 8.35 12.00 14.40; F105 5.83 11.31 14.45; F107 6.86 12.68 16.27; H109 6.32 13.88 13.89", "the path's end": "Si61 7.53 13.96 11.80; Si81 7.06 12.18 15.17; O85 6.59 13.25 12.91; F101 8.43 11.81 14.47; F105 5.96 11.15 14.60; F107 7.22 11.76 16.69; H109 5.62 13.40 12.82"}, "run_times": ["search for the lowest product with the learned potential PET-MAD and D3(BJ), 3 runs (106 to 109 atoms): 309 to 512 s each on 16 vCPUs (AMD EPYC).", "relaxations with the learned potential PET-MAD and D3(BJ) (108 atoms): 595 s on 8 vCPUs (AMD EPYC).", "search for the step's paths with the learned potential PET-MAD and D3(BJ) (109 atoms): 1,456 s on 16 vCPUs (Intel Xeon).", "starts for a second search with the learned potential PET-MAD and D3(BJ) (109 atoms): 324 s on 8 vCPUs (AMD EPYC).", "searches for saddles and their ends with a learned potential, and not DFT (109 atoms): 48 s on one shared H100.", "single points on a second search's paths with the learned potential PET-MAD and D3(BJ) (109 atoms): 88 s on 4 vCPUs (AMD EPYC).", "first guesses at the step's saddles with the learned potential PET-MAD and D3(BJ) (109 atoms): 392 s on 16 vCPUs (AMD EPYC).", "relaxations with a learned potential, and not DFT (105 atoms): 21 s on one shared H100.", "checks of the proposed structures with the learned potential PET-MAD and D3(BJ) (109 atoms): 29 s on 8 vCPUs (Intel Xeon).", "search for open lines to the bond with the learned potential PET-MAD and D3(BJ) (109 atoms): 403 s on 16 vCPUs (AMD EPYC).", "single points of a molecule or a capped cluster in HSE06-D3(BJ), ωB97M-V, r²SCAN+rVV10, in a triple-zeta basis, in PySCF, 7 runs (1 to 10 atoms): 7 to 139 s each on 8 vCPUs (AMD EPYC, Intel Xeon).", "CCSD(T) of a molecule or a capped cluster in a triple-zeta basis, with MP2 in a quadruple-zeta one, in PySCF, 3 runs (1 to 9 atoms): 4 to 115 s each on 8 vCPUs (AMD EPYC).", "CCSD(T) of a molecule or a capped cluster in a triple-zeta basis, with MP2 in a quadruple-zeta one, in PySCF, 4 runs (4 to 10 atoms): 40 to 582 s each on 16 vCPUs (AMD EPYC)."]}